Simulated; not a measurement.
{"formula": "La3Pd12Ga", "space_group": "P4/mmm", "property": "orbital make-up of the electronic states", "method": {"name": "r²SCAN, with Löwdin's projections of the states", "program": "our DFT code", "known_error": "In our tests on 61 crystals, our DFT code and VASP agreed within 0.05 eV on a centre and 1 point on a share nine times in ten, but another choice of orbitals often changes a share by 10 to 60% of itself, and typically moves a centre by 0.1 eV, or by 0.3 for an early metal's d and 0.7 for a metal's p."}, "notes": ["Our DFT code projects the states on free atoms' orbitals, made orthogonal by Löwdin's method, and our own script averages over energy, so counts and shares are approximate.", "A shell's centre is the mean energy of the middle 80% of its filled states, over all its element's atoms, and its marks are the means around their 10% and 90% points. Its count includes its share of the bonds, so a formally empty shell has one too.", "Energies are from the Fermi level, and states are counted down to −12 eV, or −17 for La 5d, Ga 4s and Ga 4p. A shell may have gaps between its marks, so its centre is a mean and needn't be a level. Weight in a distant band can pull a mark far out, and the centre too.", "Densities of states are of both spins, and are converged to about 5%, except beside narrow peaks and in dips. Those at the Fermi level are averaged over about 0.1 eV, so beside a steep edge they take in its tail.", "The rest of the states lies in shells that aren't named, such as most elements' outer s, or in no orbital, as between the atoms. Most metals' empty p shells aren't projected on, so their neighbours' counts and shares take in part of that weight.", "The d shell of La is wide enough to take in part of the neighbours' states, so its weight in the filled states and at the Fermi level can be too high.", "The f shell of La is empty in the free atom, so its count is mixed in from other states, and its weight in the filled states and at the Fermi level depends much on the projection."], "values": {"filled_shells": {"La 5d": {"electrons_per_atom": 2.2, "centre_eV": -2.93, "lower_mark_eV": -4.5, "upper_mark_eV": -0.7}, "La 4f": {"electrons_per_atom": 0.3, "centre_eV": -2.41, "lower_mark_eV": -3.9, "upper_mark_eV": -1.0}, "Pd 4d": {"electrons_per_atom": 9.3, "centre_eV": -2.64, "lower_mark_eV": -4.1, "upper_mark_eV": -1.1}, "Ga 4s": {"electrons_per_atom": 1.3, "centre_eV": -6.25, "lower_mark_eV": -8.1, "upper_mark_eV": -0.7}, "Ga 4p": {"electrons_per_atom": 1.8, "centre_eV": -3.92, "lower_mark_eV": -5.1, "upper_mark_eV": -1.5}}, "states_at_the_fermi_level_per_eV_per_atom": 0.35, "mean_states_per_eV_per_atom_in_ranges_from_the_fermi_level": {"−1.5 to 0 eV": 0.96, "−0.3 to 0 eV": 0.54, "0 to 0.3 eV": 0.24, "0 to 1.5 eV": 0.18}, "shares_at_the_fermi_level_percent": {"Pd 4d": 41, "La 5d": 21, "Ga 4p": 3, "Ga 4s": 2, "La 4f": 2, "the rest": 31}, "states_at_the_fermi_level_per_eV_per_atom_of_its_element": {"La 5d": 0.4, "La 4f": 0.033, "Pd 4d": 0.19, "Ga 4s": 0.12, "Ga 4p": 0.14}}, "structure": {"cell": {"a": 4.183, "c": 16.107}, "sites": [["La", "1a", 0, 0, 0], ["La", "2g", 0, 0, 0.2629], ["Pd", "1c", 0.5, 0.5, 0], ["Pd", "1d", 0.5, 0.5, 0.5], ["Pd", "2h", 0.5, 0.5, 0.2624], ["Pd", "4i", 0, 0.5, 0.1306], ["Pd", "4i", 0, 0.5, 0.3942], ["Ga", "1b", 0, 0, 0.5]], "relaxed_in": "r²SCAN", "starting_structure": "a calculated one from the Alexandria database"}, "ground_state": {"method": "r²SCAN", "program": "our DFT code", "energy_above_hull_meV_per_atom": 34, "magnetic_order": "none"}, "notes_on_the_results": {"notes": ["Within 1.5 eV of the Fermi level the density of states, per eV and atom and averaged over about 0.1 eV, is highest (1.70) at the lower end of that range. Within 1.5 eV of the Fermi level it is lowest (0.11) at +1.40 eV."]}, "run_times": {"this_property": ["Our DFT code, r²SCAN single point with density of states (16 atoms, 243 k-points, 1,024-point k-mesh for the density of states): 77 s on 16 vCPUs (Intel Xeon)."]}}